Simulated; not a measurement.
{"formula": "La6Ru2Rh", "space_group": "C2/m", "property": "plasma frequency and Fermi velocity", "method": {"name": "r²SCAN", "program": "The DFT code and BoltzTraP2 26.3.1", "known_error": "In our tests on 28 metals, its plasma frequencies missed the measured ones by 13% in the median and were mostly too high, most of all in the magnets Fe and FeSn, at 1.7 and 2.6 times the measured."}, "notes": ["BoltzTraP2 interpolated the bands from 4233 irreducible k-points. The sums over the Fermi surface are at 300 K, without spin–orbit coupling. The plasma frequency is Drude's, unscreened. All electrons are taken to have one mean free path λ, which isn't calculated. Correlations that make electrons heavier are left out.", "These are the figures of the magnetic order that is given, and can change much with that order."], "caution": "The crystal's structure or ground state is in some doubt; see the notes after the results.", "values": {"plasma_frequency_eV": 3.09, "rms_fermi_velocity_1e5_m_per_s": 4.07, "resistivity_times_mean_free_path_1e-16_ohm_m2": 22.2, "lowest_plasma_frequency_eV": 2.64, "highest_plasma_frequency_eV": 3.3, "resistivity_times_mean_free_path_along_best_axis_1e-16_ohm_m2": 19.7, "resistivity_times_mean_free_path_along_worst_axis_1e-16_ohm_m2": 29.3, "spin_polarisation_of_current_percent": 31}, "structure": {"cell": {"a": 12.2, "b": 4.266, "c": 11.468, "beta": 109.49}, "sites": [["La", "4i", 0.006, 0, 0.2535], ["La", "4i", 0.3297, 0, 0.4166], ["La", "4i", 0.334, 0, 0.9111], ["Ru", "4i", 0.3312, 0, 0.6716], ["Rh", "2a", 0, 0, 0]], "relaxed_in": "r²SCAN", "starting_structure": "a calculated one from the Alexandria database"}, "ground_state": {"method": "r²SCAN", "program": "dft", "energy_above_hull_meV_per_atom": 32, "magnetic_order": "ferromagnetic", "kind_of_order_is_decided_in_this_method": false}, "notes_on_the_results": {"notes": ["The plasma frequency is 2.64 eV at 16° from a and 3.30 across that direction, with a root mean square of 3.09.", "The resistivity times λ is 19.7 × 10⁻¹⁶ Ω m² along b, 19.8 at 16° from the normal to the ab plane and 29.3 at 16° from a, with a harmonic mean of 22.2.", "The mean plasma frequency is 2.51 eV for the majority spin and 1.81 eV for the minority spin, which add in squares. In these sums the two spins have 0.40 and 0.29 states per eV and atom, with root-mean-square velocities of 4.35 and 3.66 × 10⁵ m/s. With one relaxation time, the current's spin polarisation is 31%, in favour of the majority spin.", "The remaining notes are on the crystal's structure and ground state.", "The magnetic order is undecided, since the lowest states are too close to rank with confidence. DFT often gives a metal weak moments that the real one lacks, so this one's may not be real."]}, "run_times": {"this_property": ["r²SCAN single point with band energies, 16 runs (9 atoms, 384 k-points, spin-polarised): from 80 s (bands at 82 k-points) to 2.4 min (bands at 706 k-points) on 16 vCPUs (AMD EPYC), summing to 29 min.", "BoltzTraP2, band interpolation and Boltzmann transport, 4 runs (9 atoms): from 5 s (13 bands, 82 irreducible k-points) to 19 s (14 bands, 1,662 irreducible k-points) on 4 vCPUs (AMD EPYC), summing to 35 s.", "BoltzTraP2, band interpolation and Boltzmann transport (9 atoms, 14 bands, 4,233 irreducible k-points): 46 s on 32 vCPUs (Intel Xeon).", "Together these used 8.2 vCPU-hours."]}}